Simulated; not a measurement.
{"formula": "HfTiSbAs", "space_group": "P-3m1", "property": "plasma frequency and Fermi velocity", "method": {"name": "r²SCAN", "program": "The DFT code and BoltzTraP2 26.3.1", "known_error": "In our tests on 28 metals, its plasma frequencies missed the measured ones by 13% in the median and were mostly too high, most of all in the magnets Fe and FeSn, at 1.7 and 2.6 times the measured."}, "notes": ["BoltzTraP2 interpolated the bands from 2888 irreducible k-points. The sums over the Fermi surface are at 300 K, without spin–orbit coupling. The plasma frequency is Drude's, unscreened. All electrons are taken to have one mean free path λ, which isn't calculated. Correlations that make electrons heavier are left out."], "structure": {"cell": {"a": 3.828, "c": 12.868}, "sites": [["Hf", "2d", "1/3", "2/3", 0.1137], ["Ti", "2d", "1/3", "2/3", 0.3994], ["Sb", "2d", "1/3", "2/3", 0.7383], ["As", "1a", 0, 0, 0], ["As", "1b", 0, 0, 0.5]], "relaxed_in": "r²SCAN", "starting_structure": "a calculated one from the Open Quantum Materials Database"}, "values": {"plasma_frequency_eV": 2.32, "rms_fermi_velocity_1e5_m_per_s": 3.55, "resistivity_times_mean_free_path_1e-16_ohm_m2": 35.1, "lowest_plasma_frequency_eV": 1.93, "highest_plasma_frequency_eV": 2.5, "resistivity_times_mean_free_path_along_best_axis_1e-16_ohm_m2": 30.5, "resistivity_times_mean_free_path_along_worst_axis_1e-16_ohm_m2": 50.0}, "ground_state": {"method": "r²SCAN", "program": "dft", "energy_above_hull_meV_per_atom": 4, "magnetic_order": "none"}, "notes_on_the_results": {"notes": ["The plasma frequency is 2.50 eV in the ab plane and 1.93 along c, with a root mean square of 2.32. On their own k-mesh, these sums have 0.33 states per eV and atom at the Fermi level.", "The resistivity times λ is 30.5 × 10⁻¹⁶ Ω m² in the ab plane and 50.0 along c, with a harmonic mean of 35.1."]}, "run_times": {"this_property": ["r²SCAN single point with band energies (8 atoms, 300 k-points, bands at 69 k-points): 29 s on 4 vCPUs (Intel Xeon).", "r²SCAN single point with band energies, 9 runs (8 atoms, 300 k-points): from 11 s (bands at 320 k-points) to 37 s (bands at 1,444 k-points) on 16 vCPUs, summing to 3.1 min.", "BoltzTraP2, band interpolation and Boltzmann transport, 5 runs (8 atoms, 8 bands): from 3 s (69 irreducible k-points) to 46 s (2,888 irreducible k-points) on 4 vCPUs (AMD EPYC), summing to 64 s.", "Together these used 57 vCPU-minutes."]}}